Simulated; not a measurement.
{"step": "a step that breaks Al179–O251 and forms Al179–H271, which the search gave in place of Al–O + H₂ → Al–H + H–O", "site": "one of the stack's own Al–O bonds", "place": "1.7 Å into the amorphous Al₂O₃ from interface 1, β-Ga₂O₃(-201) under amorphous Al₂O₃", "stack": "amorphous Al₂O₃ on β-Ga₂O₃(-201)", "model": "The clean cell has 270 atoms and is 10.6 × 10.6 Å in the plane. It repeats 14 Å of β-Ga₂O₃ and 11 Å of amorphous Al₂O₃, with no vacuum. The periodic stack has 14 Å of β-Ga₂O₃(-201), at its own lattice, and 11 Å of amorphous Al₂O₃, with two abrupt interfaces and no hydrogen. The glass was melted and quenched between the crystal's faces, with springs to keep the crystal whole, on the learned potential NEP89, and then annealed on the learned potential PET-MAD, while a restraint kept the layers from polarising along the normal. This one was chosen from 8 that r²SCAN relaxed, by their energies, gaps, built-in fields and odd coordinations. r²SCAN aged it by keeping whichever of 350 local disturbances lowered it, and relaxed its atoms and its period. It keeps a mean in-plane tension of 4 GPa, the interfaces' own included. It is one model of many possible local structures. The Al₂O₃ has partly ordered, following the crystal, with its O in five planes, so it is no true glass, though its band edges are taken as the glass's.", "method": "Plane-wave PAW DFT in our DFT code, with waves that fade out about a cutoff of 510 eV and end at 561, the one k-point (¼, ¼, ¼) and 0.01 eV of Gaussian smearing. A model of springs sketched routes for this step, with its possible partners and the sides from which they meet. PET-MAD and another learned potential followed those, and proposed 1 route. The meta-GGA r²SCAN took a single point at each one's top, and relaxed the ends of each, with all atoms free in a fixed lattice. It ran a climbing-image nudged elastic band of five inner images on 1 of them. The screened hybrid HSE06 then relaxed that route's ends and band again. The values in the double range-separated hybrid HISS are single points on HSE06's structures. The values in r²SCAN+rVV10 and the GGA RPBE are single points on r²SCAN's structures. The periodic images of each stage's fitted dipole are removed by this study's own model of layered dielectrics. Every functional's start, top and end were solved with a search for lower electronic states. This is one step at one site of one model, and another mechanism can be lower. The energies have no vibrations, tunnelling or temperature.", "known_errors": "Against 10 measured activation energies of H₂'s reaction with dangling bonds and of the H's loss, with zero-point terms, HSE06 was 0.35 eV off on average (16% of their size). That missed our marks, but beat predicting no change between like cases. The others' mean misses were: HISS 0.36 eV (17%), r²SCAN 0.39 eV (18%). At the Si and Ge of a channel, its barriers counted from H₂ in the gas were on average 0.33 eV too low (21%), and its energies to free an H atom 0.48 eV too high (18%). Some of the measured barriers count from H₂ dissolved in the oxide, which could move that first error by 0.1 eV (6%) either way. Those are all in Si, SiGe, SiC or SiO₂, and no other material's, passivant's or step's energy was checked. In 162 cases drawn at random, a wider search from another seed found a top over 0.1 eV lower in r²SCAN for 11, by up to 1.05 eV (65% of its barrier). In 124 cases, VASP's r²SCAN barrier on the same structures differed by 0.01 eV on average (0.9%).", "notes": ["The path was begun for the named step, so a more direct one between these ends can be much lower.", "In HSE06 and r²SCAN the step between the relaxed ends differs from its name, as H271–H272 is bonded at both ends and O251–H272 is parted at both ends.", "In HSE06 and r²SCAN no part of the molecule ends on the bond's own O251.", "In HSE06 and r²SCAN the program warned that an end may lie above its minimum, which would make the barrier from it too low.", "In HSE06 the path dips at least 0.15 eV under its start on that side of the top, so the barrier from that dip is higher.", "In r²SCAN the path dips at least 0.16 eV under its start on that side of the top, so the barrier from that dip is higher."], "conventions": "The reaction energy is the end's less the start's. Each is this route's own local minimum, with the reactants or the products side by side, and their lowest form can lie well under it. Atoms keep their numbers in the clean stack, but for added ones and the site's own H, which follow those, and z runs across the layers. Each near atom is given in one periodic image, so a bond may cross the cell's edge. An IAO charge is an atom's charge in our DFT code's intrinsic atomic orbitals.", "bonds_in_HSE06": {"broken": ["Al179–O251"], "formed": ["Al179–H271"]}, "barrier_eV": {"HSE06": 0.19, "HISS": 0.22, "r²SCAN": 0.21, "r²SCAN+rVV10": 0.22, "RPBE": 0.28}, "reverse_barrier_eV": {"HSE06": 0.42, "HISS": 0.52, "r²SCAN": 0.39, "r²SCAN+rVV10": 0.38, "RPBE": 0.3}, "reaction_energy_eV": {"HSE06": -0.23, "HISS": -0.3, "r²SCAN": -0.19, "r²SCAN+rVV10": -0.16, "RPBE": -0.02}, "eV over the neutral site alone and H₂ in the gas": {"start": {"HSE06": 2.39, "HISS": 2.37, "r²SCAN": 2.35, "r²SCAN+rVV10": 2.24, "RPBE": 2.81}, "top": {"HSE06": 2.58, "HISS": 2.59, "r²SCAN": 2.56, "r²SCAN+rVV10": 2.46, "RPBE": 3.09}, "end": {"HSE06": 2.16, "HISS": 2.07, "r²SCAN": 2.16, "r²SCAN+rVV10": 2.08, "RPBE": 2.8}}, "agreement_of_the_functionals": {"spread_of_the_barrier": "0.09 eV, or 47% of HSE06's barrier", "all_give_the_reaction_energy_one_sign": true}, "paths": {"HSE06": {"distance_along_it_angstrom": [0.0, 0.72, 1.46, 2.04, 2.82, 3.71, 4.64], "uncorrected_energy_eV": [0.0, -0.04, -0.15, -0.11, 0.2, -0.11, -0.23], "lengths_angstrom": {"Al179–O251": [2.2, 2.38, 2.77, 2.95, 3.08, 3.08, 3.18], "Al179–H271": [3.01, 3.15, 3.06, 2.92, 2.3, 1.68, 1.76], "O251–H272": [1.96, 1.41, 1.05, 1.03, 1.04, 1.06, 1.46], "H271–H272": [0.73, 0.77, 1.06, 1.08, 1.03, 1.05, 0.79]}}, "r²SCAN": {"distance_along_it_angstrom": [0.0, 0.77, 1.48, 2.01, 2.85, 3.69, 4.57], "uncorrected_energy_eV": [0.0, -0.07, -0.16, -0.12, 0.21, -0.06, -0.18], "lengths_angstrom": {"Al179–O251": [2.19, 2.35, 2.73, 2.9, 3.06, 3.07, 3.16], "Al179–H271": [2.97, 3.13, 3.05, 2.94, 2.28, 1.69, 1.74], "O251–H272": [2.0, 1.42, 1.08, 1.05, 1.07, 1.09, 1.45], "H271–H272": [0.73, 0.78, 1.0, 1.05, 1.0, 1.0, 0.79]}}}, "hydrogen's_vibrations_in_r²SCAN": {"moving_atoms_with_all_others_held": ["H271"], "harmonic_modes_per_cm": {"start": [699, 905, 3240], "top": [202, 990, 2268], "end": [858, 1310, 2804]}, "note": "The top's unstable mode needs atoms that are held here, so it isn't among these, and the top's zero-point term keeps a mode too many.", "zero_point_energy_to_add_eV": {"barrier": {"H": -0.086, "D": -0.061}, "reverse_barrier": {"H": -0.094, "D": -0.066}, "reaction_energy": {"H": 0.008, "D": 0.006}}}, "rates": {"about": "Estimates as (kT/h) exp(−barrier/kT), with any zero-point term above, and with no entropy or tunnelling. They are for atoms that already lie as at that end, so the supply of a reactant isn't in them. A barrier under 0.15 eV has none, nor has a path with no top between its ends, or an end that is held or that lies over a dip. The isotope ratio is from the harmonic partition functions of the modes above. An error of 0.1 eV is a factor of 18 at 125 °C, and of 6 at 400 °C.", "reverse at 125 °C": {"log10_per_second": {"HSE06": 8.8, "HISS": 7.5, "r²SCAN": 9.2, "r²SCAN+rVV10": 9.3, "RPBE": 10.3}, "spread_in_decades": 2.8, "rate_over_that_with_D_for_every_moving_H": 1.8}, "reverse at 400 °C": {"log10_per_second": {"HSE06": 10.7, "HISS": 10.0, "r²SCAN": 10.9, "r²SCAN+rVV10": 11.0, "RPBE": 11.6}, "spread_in_decades": 1.6, "rate_over_that_with_D_for_every_moving_H": 1.3}}, "electrons_in_HSE06": {"gap of β-Ga₂O₃, eV": 4.19, "start": {"iao_charges": {"H271": 0.08, "H272": 0.05, "Al179": 1.28, "O251": -0.92}, "localised orbitals over the valence edge of β-Ga₂O₃": [{"eV": 0.29, "spin": "both", "filling": 1.0, "largest_shares": {"O251": 0.28, "H272": 0.07, "O137": 0.06, "H271": 0.06}}]}, "top": {"iao_charges": {"H271": -0.25, "H272": 0.31, "Al179": 1.29, "O251": -0.82}, "localised orbitals over the valence edge of β-Ga₂O₃": [{"eV": 1.4, "spin": "both", "filling": 1.0, "largest_shares": {"H271": 0.33, "O137": 0.14, "O233": 0.12, "O251": 0.12}}]}, "end": {"iao_charges": {"H271": -0.06, "H272": 0.15, "Al179": 1.25, "O251": -0.94}, "localised orbitals over the valence edge of β-Ga₂O₃": [{"eV": 0.76, "spin": "both", "filling": 1.0, "largest_shares": {"O251": 0.38, "H271": 0.14, "O264": 0.08, "H272": 0.07}}]}}, "ends_in_HSE06": {"start": [{"atom": "H271", "bonds_angstrom": {"H272": 0.733}}, {"atom": "H272", "bonds_angstrom": {"H271": 0.733}}, {"atom": "Al179", "bonds_angstrom": {"O264": 1.847, "O210": 1.917, "O269": 1.923, "O233": 1.929, "O261": 1.985, "O251": 2.197}}, {"atom": "O251", "bonds_angstrom": {"Al180": 1.733, "Al154": 1.776, "Al179": 2.197}, "bond_angles_degrees": [102.2, 126.3, 129.8]}], "end": [{"atom": "H271", "bonds_angstrom": {"H272": 0.785, "Al179": 1.756}, "bond_angles_degrees": [94.2]}, {"atom": "H272", "bonds_angstrom": {"H271": 0.785}}, {"atom": "Al179", "bonds_angstrom": {"H271": 1.756, "O261": 1.841, "O264": 1.89, "O210": 1.904, "O269": 1.906, "O233": 1.955}}, {"atom": "O251", "bonds_angstrom": {"Al180": 1.689, "Al154": 1.706}, "bond_angles_degrees": [148.8]}]}, "near_atoms_in_HSE06_angstrom": {"start": {"H272": [-0.81, 0.66, -0.43], "H271": [-0.55, 0.31, -1.02], "O251": [0.39, -0.46, 0.63], "Al180": [1.46, -1.52, -0.24], "Al154": [0.83, 1.1, 1.35], "O240": [-0.3, 2.29, 0.53], "Al179": [-1.55, -0.88, 1.55], "O140": [0.87, 1.22, -2.15], "Ga56": [-2.5, 0.3, -1.39], "Ga60": [-0.29, 2.4, -1.33], "O210": [-0.99, 0.73, 2.43], "O137": [-1.37, -0.92, -2.2], "O233": [-2.62, 0.32, 0.48], "O223": [0.77, -3.01, 0.44], "O130": [1.45, -1.58, -2.03], "Ga55": [0.26, -0.35, -3.14], "O269": [-0.4, -1.78, 2.8], "O264": [-2.0, -2.46, 0.71], "O224": [2.48, 1.67, 0.67], "O144": [-2.01, 2.0, -1.89], "Al181": [-2.02, 2.12, 1.53], "O226": [1.54, 0.44, 2.91], "O268": [3.12, -1.08, 0.21], "Al186": [0.0, -0.2, 3.59], "Al182": [-0.84, -3.57, -0.11], "Al171": [3.6, 0.58, -0.2], "O261": [-3.27, -1.0, 2.54]}, "top, those over 0.1 Å from the start": {"H272": [0.0, 0.0, 0.0], "H271": [-0.98, 0.03, -0.33], "O251": [0.94, -0.08, 0.44], "Al180": [1.64, -1.51, -0.29], "Al154": [1.04, 1.44, 1.46], "O240": [-0.24, 2.4, 0.56], "Al179": [-1.79, -0.81, 1.65], "Ga56": [-2.35, 0.24, -1.25], "O233": [-2.82, 0.42, 0.6], "O223": [0.72, -2.84, 0.43], "O269": [-0.4, -1.67, 2.68], "O224": [2.64, 1.82, 0.65], "O268": [3.28, -1.09, 0.19], "O261": [-3.36, -0.96, 2.62]}, "end, those over 0.1 Å from the start": {"H272": [-0.42, -0.61, 0.24], "H271": [-1.06, -1.02, 0.05], "O251": [0.94, -0.08, 0.2], "Al180": [1.64, -1.53, -0.33], "Al154": [0.97, 1.24, 1.28], "Al179": [-1.77, -0.9, 1.65], "O137": [-1.31, -0.87, -2.12], "O233": [-2.72, 0.37, 0.5], "O223": [0.73, -2.86, 0.43], "O130": [1.52, -1.62, -2.09], "O269": [-0.39, -1.68, 2.69], "O264": [-2.1, -2.56, 0.8], "O224": [2.6, 1.81, 0.68], "O268": [3.3, -1.14, 0.16], "O261": [-3.35, -0.94, 2.6]}}, "run_times": ["r²SCAN relaxation in our DFT code (270 atoms): 60 s on 16 vCPUs (AMD EPYC).", "r²SCAN single point with a search for lower states in our DFT code, 4 runs (270 to 272 atoms): 108 to 159 s each on 16 vCPUs (AMD EPYC, Intel Xeon).", "sketches of the reaction's routes from a model of springs: 4 s on 2 vCPUs (AMD EPYC).", "searches for saddles and their ends with a learned potential, and not DFT (272 atoms): 13 s on one shared H100.", "search of the reaction's routes with the learned potential PET-MAD (272 atoms): 637 s on 16 vCPUs (Intel Xeon).", "r²SCAN single point in our DFT code (272 atoms): 36 s on 16 vCPUs (AMD EPYC).", "r²SCAN relaxation of a reaction's end in our DFT code, 4 runs (272 atoms): 74 to 222 s each on 16 vCPUs (AMD EPYC, Intel Xeon).", "r²SCAN elastic band in our DFT code (272 atoms): 757 s on 16 vCPUs (AMD EPYC).", "HSE06 relaxation in our DFT code (270 atoms): 278 s on 16 vCPUs (AMD EPYC).", "HSE06 single point with a search for lower states in our DFT code (270 atoms): 558 s on 32 vCPUs (AMD EPYC).", "HSE06 relaxation of a reaction's end in our DFT code, 2 runs (272 atoms): 13 to 14 s each on one H200.", "HSE06 elastic band in our DFT code (272 atoms): 101 s on one H200.", "HSE06 single point with a search for lower states in our DFT code, 3 runs (272 atoms): 33 to 37 s each on one H200.", "HISS single point with a search for lower states in our DFT code, 3 runs (272 atoms): 48 to 64 s each on one H200.", "HISS single point with a search for lower states in our DFT code (270 atoms): 734 s on 32 vCPUs (AMD EPYC).", "RPBE single point with a search for lower states in our DFT code, 4 runs (270 to 272 atoms): 82 to 178 s each on 16 vCPUs (AMD EPYC, Intel Xeon).", "r²SCAN+rVV10 single point with a search for lower states in our DFT code, 4 runs (270 to 272 atoms): 123 to 162 s each on 16 vCPUs (AMD EPYC, Intel Xeon).", "r²SCAN displacements of hydrogen in our DFT code, 3 runs (272 atoms): 143 to 421 s each on 16 vCPUs (AMD EPYC, Intel Xeon)."]}